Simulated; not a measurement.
{"formula": "SrCa2Bi2", "space_group": "P-3m1", "property": "large polarons", "method": {"name": "r²SCAN+rVV10, by Fröhlich's model and Feynman's solution of it, from the band masses, the Born charges and the vibrations at Γ, with the response to a field in r²SCAN", "program": "dft", "known_error": "In our tests on six simple semiconductors and halides, the electrons' coupling lay within 20% of the value that follows from measurements in five (listed by Devreese, arXiv:cond-mat/0004497) and was half of it in CuCl (whose measured phonon we took from memory), and holes, edges of d or f bands and compounds of Pb, Bi or Po weren't tested."}, "notes": ["Spin–orbit coupling is left out. Where an edge is made of the levels of Bi, other than s levels, it can change that carrier's mass severalfold, and the other values change with the mass.", "Masses are in electron masses, at the polar phonons' energy from each band edge, and α is the Fröhlich coupling. The model leaves out short-range forces, which can trap a carrier whatever its α.", "The remaining notes are on the crystal's structure and ground state.", "Without spin–orbit coupling, the gap in r²SCAN+rVV10 of a compound of Pb, Bi or Po can be far wider than the real one, as it is in PbTe and Bi₂Te₃.", "With spin–orbit coupling a gap in r²SCAN+rVV10 is usually too narrow, so it needn't be nearer the real one than the gap without."], "caution": "Some of these results are doubtful; see the notes after them.", "structure": {"cell": {"a": 5.196, "c": 8.036}, "sites": [["Sr", "1a", 0, 0, 0], ["Ca", "2d", "1/3", "2/3", 0.3542], ["Bi", "2d", "1/3", "2/3", 0.765]], "relaxed_in": "r²SCAN+rVV10", "starting_structure": "a calculated one from the Alexandria database"}, "values": {"electron_frohlich_coupling": 1.08, "electron_polaron_binding_meV": 20, "electron_polaron_mass_m_e": 0.74, "hole_frohlich_coupling": 1.04, "hole_polaron_binding_meV": 19, "hole_polaron_mass_m_e": 0.52, "mean_longitudinal_polar_phonon_meV": 18}, "ground_state": {"method": "r²SCAN+rVV10", "program": "dft", "energy_above_hull_meV_per_atom": 0, "magnetic_order": "none"}, "notes_on_the_results": {"notes": ["ε∞ is 8.02 and ε₀ is 13.2, and 1/ε∞ − 1/ε₀, as a mean over directions, is 0.0490. The longitudinal polar modes that screen most lie between 13 and 23 meV.", "Electrons, at M: the conductivity mass is 0.59, and α uses ⟨√m⟩² = 0.64. Summed over the polar modes, α is 1.08, and with a mean phonon of 18 meV the length √(ħ/2mω) is 18.2 Å. The polaron is bound by 19.9 meV, and its mass is 0.74. With the band's anisotropy, the coupling adds to the polaron's mass, to first order, as α = 1.20 would in a round band. By direction and band, the masses run from about 0.36 to 1.6 or more, so one mass stands for them only roughly. Another valley at Γ, 0.06 eV further from the gap, is left out.", "Holes, at Γ: the conductivity mass is 0.39, and α uses ⟨√m⟩² = 0.60. Summed over the polar modes, α is 1.04, and with a mean phonon of 18 meV the length √(ħ/2mω) is 18.6 Å. The polaron is bound by 19.3 meV, and its mass is 0.52. With the band's anisotropy, the coupling adds to the polaron's mass, to first order, as α = 1.69 would in a round band. By direction and band, the masses run from about 0.12 to 2.0 or more, so one mass stands for them only roughly.", "Each band within 0.12 eV of an edge is calculated out to 0.4 Å⁻¹ from it, and interpolated smoothly between the calculated directions. The conductivity mass is from the carriers' mean squared speed in those bands, by Boltzmann's weights. Their kT is set to two fifths of the phonons' energy, so that a parabolic band's current would be carried at that energy.", "For the coupling and the range of masses, a band is taken as a parabola in each direction, which understates α and the polaron's mass where it flattens further out. Where it doesn't reach the phonons' energy, the parabola is fitted where it comes nearest to that, and is rough. In the coupling, a split-off band counts by its Boltzmann factor at 300 K, or is left out if it's over 0.04 eV away and flat in some direction. A polaron's mass is the conductivity mass times the factor that Feynman's whole solution gives for the ellipsoid that best fits its band.", "With so narrow a calculated gap, ε∞ and a light band's mass can be far off, and the polarons' values with them."]}, "run_times": {"this_property": ["r²SCAN+rVV10 finite-difference Γ-point phonons with their ground state (5 atoms, 144 k-points): 22 s on 16 vCPUs (AMD EPYC).", "r²SCAN DFPT permittivity and Born charges with their ground state (5 atoms, 144 k-points, 486-point k-mesh for the density and further k-points of its own for the field's response): 27 s on 16 vCPUs (AMD EPYC).", "r²SCAN+rVV10 single point with band energies, 5 runs (5 atoms, 75 k-points): from 6 s (bands at 1 k-point) to 12 s (bands at 56 k-points) on 4 vCPUs (AMD EPYC), summing to 43 s.", "Together these used 16 vCPU-minutes."]}}